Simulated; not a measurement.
{"formula": "KCl", "space_group": "Fm-3m", "property": "the elastic constants, and the bulk, shear and Young's moduli", "method": {"name": "small strains, starting from the crystal as relaxed in AM05", "program": "VASP 6.6.1", "run_in": "AM05", "as_run": ["VASP strained the relaxed crystal, in AM05."], "in_general": "The cell is strained slightly along each independent direction, its atoms are relaxed, and the elastic constants are read from the stresses, in the ground state's own method and magnetic order. The moduli are Hill's means for a dense polycrystal at 0 K. They say how a perfect crystal gives at first, and nothing of when it yields or breaks. Our DFT code, VASP or ABINIT gives the forces and stresses, and our own scripts fit the constants to them. Outside our DFT code they also relax the atoms, and they correct VASP's stress for its cutoff."}, "notes": ["VASP strained the relaxed crystal, in AM05."], "values": {"bulk_modulus_in_GPa": 16, "shear_modulus_in_GPa": 9, "Young's_modulus_in_GPa": 23}, "structure": {"cell": {"a": 6.345}, "sites": [["K", "4a", 0, 0, 0], ["Cl", "4b", 0.5, 0.5, 0.5]], "relaxed_in": "AM05", "starting_structure": "a measured one from the Crystallography Open Database"}, "notes_on_the_results": {"notes": ["Elastic constants in GPa (atoms relaxed under strains of about 1%): C₁₁ = 34.6, C₁₂ = 6.1, C₄₄ = 6.7.", "A polycrystal, by Hill's mean: bulk modulus 15.6 GPa, shear modulus 9.1 GPa, Young's modulus 22.9 GPa, Poisson's ratio 0.26."]}, "run_times": {"this_calculation": ["The learned potential PET-OMat, finite-difference Hessian to precondition DFT's relaxation, 2 runs (2 atoms): 1 s each on 4 vCPUs (AMD EPYC).", "VASP, AM05 relaxation in a fixed cell for the elastic constants, 2 runs (2 atoms, 7×7×7 k-mesh, 1 step): 17 to 19 s each on 16 vCPUs.", "Together these used 9.7 vCPU-minutes."]}}